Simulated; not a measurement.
{"formula": "Sc3C2F", "space_group": "Immm", "property": "relaxed structure and formation energy", "method": {"name": "r²SCAN", "program": "dft", "known_error": "On alloys and other crystals with few anions or none in our tests, it missed measured formation enthalpies by 0.05 eV per atom and volumes by 1.5% on average. Its competing phases and elements may have used any of our builds. Put on one zero, their energies agreed within 0.13 meV per atom in nine of ten, but about one magnetic run in fifty ended in another state."}, "notes": ["A learned potential took the relaxation's first steps, and DFT finished it. No distortion of lower symmetry was looked for, except any that an order of spins or orbitals brings, so the crystal may be unstable against one.", "The hull is built from a list of measured and predicted phases of these elements, in the same method. Most of those were relaxed by a learned potential and then loosely by DFT, which in a few left the potential's cell as it was.", "In our tests the cohesive energies of 22 transition metals missed by 0.4 eV per atom on average, and a compound carries its elements' errors in proportion.", "A label such as Sc1 counts that element's sites, in the structure's order.", "The formation energy is relative to hcp Sc (ferromagnetic in r²SCAN, unlike the real metal; the moments lower that metal by about 40 meV per Sc atom), graphite and F₂ molecules.", "Our list of phases has no other structure of this formula, so none was compared."], "caution": "Some of these results are doubtful; see the notes after them.", "structure": {"cell": {"a": 3.314, "b": 4.624, "c": 10.038}, "sites": [["Sc", "2a", 0, 0, 0], ["Sc", "4i", 0, 0, 0.3138], ["C", "4j", 0.5, 0, 0.1621], ["F", "2d", 0.5, 0, 0.5]], "relaxed_in": "r²SCAN", "before_relaxation": {"source": "a guess, made by putting other elements into another crystal's structure, and relaxing or resizing it with learned potentials", "space_group": "Immm", "cell": {"a": 3.317, "b": 4.646, "c": 10.085}, "sites": [["Sc", "2a", 0, 0, 0], ["Sc", "4i", 0, 0, 0.3123], ["C", "4j", 0.5, 0, 0.1619], ["F", "2d", 0.5, 0, 0.5]]}}, "values": {"formation_energy_eV_per_atom": -1.554, "energy_above_hull_meV_per_atom": 0, "cohesive_energy_eV_per_atom": 6.25, "band_gap_eV": 0.0, "states_at_fermi_level_per_eV_per_atom": 0.02, "unenhanced_sommerfeld_coefficient_mJ_per_K2_per_mol_of_atoms": 0.06, "density_g_per_cm3": 3.84, "volume_Å3_per_atom": 12.82, "magnetic_order": "none", "dimensions_of_bonding": 3, "is_polar": false, "nearest_neighbours_Å": {"Sc–C": 2.25, "Sc–F": 2.31}, "neighbours": {"Sc1": "2 F at 2.31 Å and 4 C at 2.32 Å [ScF₂C₄ octahedron]", "Sc2": "4 C (2 at 2.25 and 2 at 2.32 Å) and 2 F at 2.50 Å [ScC₄F₂ octahedron, uneven bonds, angles 83 to 95°]", "C": "6 Sc (2 at 2.25 and 4 at 2.32 Å)", "F": "6 Sc (2 at 2.31 and 4 at 2.50 Å)"}, "shortest_distances_of_other_pairs_Å": {"Sc–Sc": 3.12}, "lowest_mixture_of_other_formulas": [{"formula": "Sc4C3", "space_group": "I-43d", "share_of_atoms": 0.583, "formation_energy_eV_per_atom": -0.641, "structure_is_from": "the Materials Project"}, {"formula": "Sc2CF2", "space_group": "P-3m1", "share_of_atoms": 0.417, "formation_energy_eV_per_atom": -2.698, "structure_is_from": "OQMD"}], "energy_above_that_mixture_meV_per_atom": -56}, "notes_on_the_results": {"notes": ["The states at the Fermi level are averaged over about 0.1 eV. Its bands overlap so little that this average may be what gives it most of them, so they and the Sommerfeld coefficient are only rough.", "Through its 4 C and 2 F, each Sc shares edges with 12 Sc, and corners with 6 Sc (Sc–C/F–Sc 168 to 180°).", "The relaxed crystal is itself among the listed phases, one built by analogy with a form of Sc₃C₂H.", "No lower state came from starting with parallel spins.", "It has no gap, as the valence and conduction bands overlap, by at least 0.08 eV.", "Its bands, in r²SCAN, touch or overlap only slightly, and that functional can close a real gap."]}, "run_times": {"relaxation_and_ground_state": ["The learned potential PET-MAD, first guess at the structure, which DFT may not use (6 atoms): 13 s on 4 vCPUs (Intel Xeon).", "r²SCAN single point, 5 runs (6 atoms): from 7 s (432 k-points, light settings) to 13 s (1,125 k-points) on 4 vCPUs (AMD EPYC), summing to 49 s.", "r²SCAN relaxation (6 atoms, 480 k-points, 5 steps): 13 s on 4 vCPUs (AMD EPYC).", "r²SCAN single point with band energies, 2 runs (6 atoms, 560 k-points): 8 s (bands at 438 k-points) and 15 s (bands at 1,513 k-points) on 16 vCPUs (AMD EPYC).", "r²SCAN single point with band energies (6 atoms, 560 k-points, bands at 16 k-points): 9 s on 4 vCPUs (AMD EPYC).", "Together these used 12 vCPU-minutes."]}}